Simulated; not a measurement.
{"step": "MoF2* + H* → MoF* + HF*", "face": "tetragonal MoSi₂(112)", "about": "Part of a network of reactions for the thermal atomic layer deposition of MoSi2 on itself. The slab was cut from the crystal at rev-vdW-DF2's lattice (a = 3.215, c = 7.867 Å), and is 8.3 Å thick, with its lowest 57% of atoms held and Si outermost. In rev-vdW-DF2 it had the lowest surface energy of 19 endings of 9 low-index faces that aren't polar, each in its smallest cell, at chemical potentials midway between those of the film's equilibria with its two neighbouring solids. In rev-vdW-DF2's tests of this slab with Cl, CO and an adatom, a finer k-mesh than the energies' moved an energy of adsorption by up to 0.02 eV (1.8%), a wider cell (where the site was the same) by 0.03 eV (2.3%), and more held layers by 0.09 eV (7.4%), where the percentages are of those energies' mean size. Its outer atoms shift off their symmetric places, in patterns that lie within 0.02 eV a cell of one another. The film is taken to be this form of the crystal, though it may grow in another, or be amorphous.", "method": "Plane-wave PAW DFT in our DFT code. rev-vdW-DF2 made the structures and vibrations, from starts that learned potentials proposed, and r²SCAN+rVV10, optB88-vdW and RPBE are single points on those structures. optB88-vdW is close kin to rev-vdW-DF2, so their agreement shows little, and RPBE has no dispersion, so it binds large fragments too weakly. A star marks what is adsorbed. Each fragment is alone in its cell on a clean face, where a film that grows is crowded and rough. Energies are electronic, with no zero-point energy unless they say so. The slab is Mo24Si60, with its lowest 48 atoms held, in a cell of 1.24 nm² by 25 Å, with a dipole correction. Its k-mesh is 2×2 shifted for structures and 3×3 for energies, which are extrapolated from a Gaussian smearing of 0.2 eV. Each energy had a search for lower electronic states. rev-vdW-DF2's also tested for a magnet, and the other methods have spin only where it found one. Wavenumbers are with the slab held still, so by the reduced mass the stretch of a bond to one of its atoms is too low, by up to about half where that atom is much the lighter. Reactants and products are each at their lowest found, and apart, from runs that aren't among those timed here. Atoms count as bonded within 1.22 times the sum of their covalent radii plus 0.1 Å, and hollows of different stacking aren't told apart.", "search": "The learned potential PET-MAD began 18 scans and 40 guesses with the bonds half made, and refined the lowest, which it also tried at 24 other places. Another learned potential climbed from 32 copies of the lowest tops. A second search began from a low pose of MoF2* that DFT had relaxed. DFT tried 2 of the lowest paths, and a lower one may exist. Moves between sites and conformers are taken to be faster than the step. One calculator jumped between all these structures, which is the likely cause of any warning on its trajectory's energy.", "known_errors": ["Against 15 barriers of small molecules on Ru, Rh, Ir and NiAl, derived from measurements (three are those of functionals that match molecular beams, one of them RPBE), the mean absolute error was 0.41 eV (46% of the mean size) in rev-vdW-DF2, 0.50 (55%) in r²SCAN+rVV10, 0.35 (39%) in optB88-vdW and 0.16 (18%) in RPBE. On average rev-vdW-DF2 put the 7 from the gas 0.56 eV (77%) too low, the 5 splittings on the surface 0.29 eV (31%) too low and the 3 recombinations 0.28 eV (22%) too high. In rev-vdW-DF2, 29 differences between them of over 0.2 eV (0.87 on average) were 58% off, and 86% had the right sign. So rev-vdW-DF2 missed our pass mark (0.2 eV and 25%, with differences under 50% off and 85% right in sign). RPBE met it. Trends between faces are barely tested. No measured case had a halogen, a precursor or a large ligand, or was on Mo or a silicide.", "In all 26 whole reactions that were checked against tabulated enthalpies (of metal halides, carbonyls and RuO₄), all four methods put the way from the gaseous precursor to the film too far uphill, by a mean 1.6 to 1.9 eV a molecule (47% to 57% of the mean size). Their spread doesn't show this error, and how it's shared among the steps is unknown.", "A random 162 steps were searched again on PET-MAD alone, about three times as hard and from another seed. In rev-vdW-DF2 its top was over 0.1 eV lower (about 14% of a typical barrier) in 24, and that much higher in 11. Only 10 of the lower ones were converged saddles that lead to the products, and those were at most 0.5 eV lower.", "As a test of the program alone, VASP made r²SCAN+rVV10 single points on the same structures for 1099 steps of smaller fragments without spin. Its barriers differed from our DFT code's by a mean 0.004 eV (0.6% of their mean size), and by at most 0.03."], "outcome": "The top is a saddle that was converged on DFT's forces, with a negative curvature along its mode. DFT relaxations from its two sides gave the structures before and after it. Those could stop at 0.05 eV/Å, so either may be a shelf and no true minimum.", "top_above_the_reactants_eV": {"rev-vdW-DF2": 0.52, "r²SCAN+rVV10": 0.52, "optB88-vdW": 0.76, "RPBE": 0.37, "range": "0.39 eV, 72% of their mean size (0.24 eV without RPBE)"}, "reaction_energy_eV": {"rev-vdW-DF2": -0.18, "r²SCAN+rVV10": -0.16, "optB88-vdW": 0.06, "RPBE": -0.5, "range": "0.56 eV, 249% of their mean size (0.24 eV without RPBE)", "signs": "differ"}, "rates": {"about": "By transition-state theory, at kT/h over the highest in free energy of the top and the two sides, with no tunnelling, diffusion or count of equivalent paths. Where two fragments meet, a constant is per site, and is to be multiplied by both coverages. The adsorbate's atoms vibrate harmonically on a rigid slab, with imaginary modes and those under 50 cm⁻¹ raised to that, which understates the entropy of what is loosely bound.", "°C": [200, 300, 400], "forward": {"rev-vdW-DF2_zero_point_change_to_the_top_eV": -0.08, "rev-vdW-DF2_prefactor_over_the_top_at_300_°C_per_s": "1.7e+13", "log10_rate_constant_per_s": {"rev-vdW-DF2": [8.5, 9.4, 10.0], "r²SCAN+rVV10": [8.5, 9.4, 10.0], "optB88-vdW": [6.0, 7.3, 8.2], "RPBE": [10.1, 10.7, 11.1], "range": [4.1, 3.4, 2.9], "range_without_RPBE": [2.5, 2.1, 1.8]}}, "backward": {"rev-vdW-DF2_zero_point_change_to_the_top_eV": -0.11, "rev-vdW-DF2_prefactor_over_the_top_at_300_°C_per_s": "2.0e+11", "log10_rate_constant_per_s": {"rev-vdW-DF2": [5.1, 6.2, 6.9], "r²SCAN+rVV10": [5.4, 6.4, 7.1], "optB88-vdW": [5.1, 6.1, 6.9], "RPBE": [3.3, 4.7, 5.6], "range": [2.1, 1.7, 1.5], "range_without_RPBE": [0.3, 0.3, 0.2]}}}, "in_rev-vdW-DF2": {"apart": {"MoF2*": "Mo to 1 Mo and 4 Si; F to 1 Si (×2)", "H*": "H to 1 Si", "MoF*": "Mo to 2 Mo and 5 Si", "HF*": "no bond to the slab"}, "along_the_path": {"before": {"eV_against_the_top_on_the_structures_mesh": -0.51, "parting_Mo1–F2_Å": 1.92, "forming_F2–H4_Å": 2.14, "bonded": "Mo to 2 Mo and 5 Si; H to 1 Si"}, "top": {"eV_against_the_top_on_the_structures_mesh": 0.0, "parting_Mo1–F2_Å": 2.14, "forming_F2–H4_Å": 1.28, "bonded": "Mo to 2 Mo and 5 Si; H to 1 Si"}, "after": {"eV_against_the_top_on_the_structures_mesh": -0.65, "parting_Mo1–F2_Å": 4.17, "forming_F2–H4_Å": 0.95, "bonded": "Mo to 2 Mo and 5 Si"}}, "at_the_top": {"bonds_to_the_slab_Å": {"Mo1–Si(s)": [2.49, 2.56, 2.63, 2.65, 2.77], "Mo1–Mo(s)": [3.29, 3.3], "H4–Si(s)": [1.77]}, "own_bonds_Å": {"Mo1–F2": 2.14, "Mo1–F3": 1.91, "Mo1–H4": 2.01}, "bader_charge_e": -0.26, "bader_charges_e": {"Mo1": 0.96, "F2": -0.64, "F3": -0.62, "H4": 0.04}, "work_function_eV": {"clean": 4.58, "with_it": 5.25}, "d_band_centre_of_the_bonded_atoms_when_clean_eV": -0.28, "largest_move_of_a_slab_atom_Å": 0.46, "wavenumbers_cm-1": "760i 52 94 120 150 207 225 302 477 579 665 1042", "structure_Å": "Mo1 0.00 0.00 0.91; F2 -1.02 0.61 2.68; F3 1.29 -0.36 2.27; H4 -1.73 0.73 1.62; Si(s) -0.02 -0.01 -1.73; Mo(s) 2.43 -0.79 -1.17; Mo(s) -0.79 2.42 -1.17; Si(s) -1.65 -1.58 -0.44; Si(s) 1.51 1.57 -0.31; Si(s) 0.78 -2.26 0.00; Si(s) -2.46 0.93 0.02"}}, "doubts": ["Some of these results are doubtful; see the notes after them."], "notes_on_the_results": {"doubts": ["MoF2* moves distant atoms of the slab by up to 0.54 Å, so its energy may include a change of the face itself.", "The top moves distant atoms of the slab by up to 0.46 Å, so its energy may include a change of the face itself."]}, "run_times": ["a search for a fragment's poses with the learned potential PET-MAD (87 atoms): 708 s on 16 vCPUs (AMD EPYC).", "a search for a step's saddles with the learned potential PET-MAD, 2 runs (88 atoms): 1,791 to 2,583 s each on 16 vCPUs (AMD EPYC, Intel Xeon).", "rev-vdW-DF2 search for a saddle and its ends in our DFT code, with the learned potential PET-MAD choosing the steps, 2 runs (88 atoms): 791 to 1,593 s each on 16 vCPUs (AMD EPYC, Intel Xeon).", "rev-vdW-DF2 relaxation of a slab in our DFT code (84 atoms): 23 s on 16 vCPUs (AMD EPYC).", "rev-vdW-DF2 single point on a slab in our DFT code, with a search for lower electronic states, 3 runs (84 to 88 atoms): 16 to 487 s each on 16 vCPUs (AMD EPYC, Intel Xeon).", "r²SCAN+rVV10 single point on a slab in our DFT code, with a search for lower electronic states, 2 runs (84 to 88 atoms): 92 to 162 s each on 16 vCPUs (AMD EPYC, Intel Xeon).", "optB88-vdW single point on a slab in our DFT code, with a search for lower electronic states, 2 runs (84 to 88 atoms): 29 to 75 s each on 16 vCPUs (AMD EPYC, Intel Xeon).", "RPBE single point on a slab in our DFT code, with a search for lower electronic states, 2 runs (84 to 88 atoms): 34 to 41 s each on 16 vCPUs (AMD EPYC).", "searches for saddles and their ends with a learned potential, and not DFT (88 atoms): 30 s on one shared H100.", "rev-vdW-DF2 force constants of an adsorbate by finite differences in our DFT code (88 atoms): 285 s on 16 vCPUs (AMD EPYC)."]}